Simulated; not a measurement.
{"formula": "BaLaBiNiO6", "space_group": "P1", "property": "infrared spectrum", "method": {"name": "r²SCAN+U (U = 2.4 eV on Ni), from the harmonic vibrations at Γ and the Born charges, with those charges from Berry phases, and with the electronic permittivity in HSE06", "program": "dft", "known_error": "In our tests of r²SCAN on 200 measured infrared and Raman lines of 41 crystals, half of the frequencies were within 1.6% and nine in ten within 7%, soft ones worst, but no intensity was compared with a measurement; none of those tests was on a magnet."}, "notes": ["In our tests HSE06's electronic permittivity was 5% below the measured one in MnO, and 7 to 25% below PBEsol+U's in four oxides.", "By symmetry, the optical modes are 27A, seen in both Raman and infrared spectra.", "Only a few kinds of bond are examined in naming a mode's motion, so it may also stretch others.", "The lines are at their harmonic, transverse frequencies. Stability away from Γ wasn't calculated. Intensities are areas, averaged over directions and for a mole of the formula as it's written. A relative one has the largest as 100. Only the main shares of the kinetic energy are given.", "r²SCAN can greatly overstate the polar distortion of a salt of Pb or Bi, and the frequencies and the static permittivity may then be well off.", "The values leave out spin–orbit coupling.", "The remaining notes are on the crystal's structure and ground state.", "In our tests on oxides of divalent Mn or Ni, the gap in r²SCAN with a U was mostly too narrow, by up to 1.8 eV.", "r²SCAN+U can choose the wrong magnetic order, or give one to a crystal that really has none."], "caution": "Some of these results are doubtful; see the notes after them.", "values": {"infrared_active_lines": 27, "strongest_line_cm-1": 291, "its_intensity_km_per_mol": 1472, "total_intensity_km_per_mol": 7331, "highest_polar_longitudinal_frequency_cm-1": 612, "lines": [{"frequency_cm-1": 113, "symmetry": "A", "relative_intensity": 6, "raman_active": true, "kinetic_energy": "La 49%, O 29%, Ba 19%"}, {"frequency_cm-1": 120, "symmetry": "A", "relative_intensity": 1, "raman_active": true, "kinetic_energy": "La 40%, O 36%, Ba 22%"}, {"frequency_cm-1": 127, "symmetry": "A", "relative_intensity": 10, "raman_active": true, "kinetic_energy": "Ba 63%, Bi 20%"}, {"frequency_cm-1": 129, "symmetry": "A", "relative_intensity": 6, "raman_active": true, "kinetic_energy": "Ba 50%, O 30%"}, {"frequency_cm-1": 130, "symmetry": "A", "relative_intensity": 4, "raman_active": true, "kinetic_energy": "La 35%, Ba 32%, O 24%"}, {"frequency_cm-1": 136, "symmetry": "A", "relative_intensity": 5, "raman_active": true, "kinetic_energy": "La 43%, O 37%, Bi 15%"}, {"frequency_cm-1": 146, "symmetry": "A", "relative_intensity": 6, "raman_active": true, "kinetic_energy": "Ba 44%, O 23%, Bi 21%"}, {"frequency_cm-1": 152, "symmetry": "A", "relative_intensity": 4, "raman_active": true, "kinetic_energy": "La 48%, O 37%"}, {"frequency_cm-1": 215, "symmetry": "A", "relative_intensity": 15, "raman_active": true, "kinetic_energy": "Ni 57%, O 31%"}, {"frequency_cm-1": 217, "symmetry": "A", "relative_intensity": 14, "raman_active": true, "kinetic_energy": "Ni 74%, Bi 17%"}, {"frequency_cm-1": 228, "symmetry": "A", "relative_intensity": 8, "raman_active": true, "kinetic_energy": "O 59%, Ni 32%"}, {"frequency_cm-1": 231, "symmetry": "A", "relative_intensity": 3, "raman_active": true, "kinetic_energy": "Ni 57%, O 25%, Bi 18%"}, {"frequency_cm-1": 247, "symmetry": "A", "relative_intensity": 27, "raman_active": true, "kinetic_energy": "O 85%"}, {"frequency_cm-1": 252, "symmetry": "A", "relative_intensity": 7, "raman_active": true, "kinetic_energy": "O 94%"}, {"frequency_cm-1": 261, "symmetry": "A", "relative_intensity": 56, "raman_active": true, "kinetic_energy": "O 85%"}, {"frequency_cm-1": 276, "symmetry": "A", "relative_intensity": 82, "raman_active": true, "kinetic_energy": "O 78%"}, {"frequency_cm-1": 291, "symmetry": "A", "relative_intensity": 100, "raman_active": true, "kinetic_energy": "O 83%"}, {"frequency_cm-1": 330, "symmetry": "A", "relative_intensity": 11, "raman_active": true, "kinetic_energy": "O 98%"}, {"frequency_cm-1": 343, "symmetry": "A", "relative_intensity": 7, "raman_active": true, "kinetic_energy": "O 99%"}, {"frequency_cm-1": 355, "symmetry": "A", "relative_intensity": 4, "raman_active": true, "kinetic_energy": "O 99%"}, {"frequency_cm-1": 375, "symmetry": "A", "relative_intensity": 1, "raman_active": true, "kinetic_energy": "O 100%"}, {"frequency_cm-1": 460, "symmetry": "A", "relative_intensity": 0, "raman_active": true, "kinetic_energy": "O 100%", "motion": "stretches Bi–O and Ni–O"}, {"frequency_cm-1": 464, "symmetry": "A", "relative_intensity": 1, "raman_active": true, "kinetic_energy": "O 100%", "motion": "stretches Bi–O and Ni–O"}, {"frequency_cm-1": 511, "symmetry": "A", "relative_intensity": 47, "raman_active": true, "kinetic_energy": "O 95%", "motion": "stretches Bi–O and Ni–O"}, {"frequency_cm-1": 520, "symmetry": "A", "relative_intensity": 37, "raman_active": true, "kinetic_energy": "O 96%", "motion": "stretches Bi–O and Ni–O"}, {"frequency_cm-1": 546, "symmetry": "A", "relative_intensity": 34, "raman_active": true, "kinetic_energy": "O 96%", "motion": "stretches Bi–O and Ni–O"}, {"frequency_cm-1": 595, "symmetry": "A", "relative_intensity": 2, "raman_active": true, "kinetic_energy": "O 100%", "motion": "stretches Bi–O and Ni–O"}]}, "structure": {"cell": {"a": 5.783, "b": 5.785, "c": 5.802, "alpha": 119.53, "beta": 119.63, "gamma": 90.36}, "sites": [["Ba", "1a", 0, 0, 0], ["La", "1a", 0.4877, 0.5181, 0.0034], ["Bi", "1a", 0.7516, 0.2515, 0.5027], ["Ni", "1a", 0.2499, 0.7521, 0.5026], ["O", "1a", 0.0493, 0.4485, 0.4939], ["O", "1a", 0.0517, 0.5197, 0.0062], ["O", "1a", 0.4772, 0.9534, 0.9995], ["O", "1a", 0.4914, 0.0972, 0.5899], ["O", "1a", 0.5337, 0.5333, 0.4648], ["O", "1a", 0.9302, 0.9258, 0.462]], "relaxed_in": "r²SCAN+U (U = 2.4 eV on Ni)", "starting_structure": "a calculated one from the Alexandria database"}, "ground_state": {"method": "r²SCAN+U", "program": "dft", "energy_above_hull_meV_per_atom": 33, "magnetic_order": "antiferromagnetic"}, "notes_on_the_results": {"notes": ["The second strongest line, at 276 cm⁻¹, is 82% as strong as the strongest, so a small error could make them change places.", "The Born charges, as means over directions and each element's atoms, are 2.72 for Ba, 4.27 for La, 4.58 for Bi, 2.44 for Ni and −2.34 for O. A line's dipole needn't follow from the mean Born charges, since their principal values run from −2.99 to −1.73 for O.", "The remaining notes are on the crystal's structure and ground state.", "The crystal's relaxation began in space group Cm with 10 atoms in the primitive cell, and didn't keep that symmetry."]}, "run_times": {"this_property": ["r²SCAN+U finite-difference Γ-point phonons with their ground state (20 atoms, 90 k-points, spin-polarised): 28 min on 16 vCPUs (Intel Xeon).", "r²SCAN+U single point with Berry-phase polarisation, 61 runs (20 atoms, 245 k-points, spin-polarised): 61 s to 3.4 min each on 16 vCPUs, summing to 2.1 h.", "HSE06 single point (20 atoms, 36 k-points, spin-polarised): 69 s on 16 vCPUs (Intel Xeon).", "HSE06 DFPT permittivity and Born charges with their ground state (20 atoms, 36 k-points, further k-points of its own for the field's response, spin-polarised): 17 min on 32 vCPUs (Intel Xeon).", "Together these used 51 vCPU-hours."]}}